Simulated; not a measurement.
{"formula": "YMgIr4", "space_group": "F-43m", "property": "Bader charges", "method": {"name": "r²SCAN, with Bader's analysis of the density", "program": "our DFT code", "known_error": "In our tests on over 100 crystals, our DFT code's and VASP's mean charges of an element differed by 0.01 e in the median, and by about 0.3 e at most, in perchlorates, where our DFT code's match a calculation with all the electrons."}, "notes": ["A Bader charge is not an oxidation state: in a salt it's usually smaller, and in an alloy it also counts how the atoms share the space.", "Our own script averages the atoms' charges, and gives any maximum of the density on a bond between two like atoms of a non-metal or metalloid to those atoms.", "Electrons between the atoms, as in an electride, count as an atom's unless the density has a maximum there.", "The values leave out spin–orbit coupling."], "structure": {"cell": {"a": 7.435}, "sites": [["Y", "4a", 0, 0, 0], ["Mg", "4c", 0.25, 0.25, 0.25], ["Ir", "16e", 0.6246, 0.6246, 0.6246]], "relaxed_in": "r²SCAN", "starting_structure": "a calculated one from the Alexandria database"}, "values": {"mean_charges_e": {"Y": 1.78, "Mg": 1.65, "Ir": -0.86}, "mean_basin_volumes_Å3": {"Y": 13.8, "Mg": 6.0, "Ir": 20.8}}, "ground_state": {"method": "r²SCAN", "program": "our DFT code", "energy_above_hull_meV_per_atom": 16, "magnetic_order": "none"}, "run_times": {"this_property": ["Our DFT code, r²SCAN single point with Bader charges (6 atoms, 1,024 k-points): 12 s on 4 vCPUs (AMD EPYC)."]}}